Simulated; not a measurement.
{"formula": "La2HfPd9", "space_group": "P4/mmm", "property": "optical response and colour of a metal", "method": {"name": "r²SCAN", "program": "dft", "known_error": "In our tests on 21 metals, its reflectance near 633 nm missed the measured one by 4 percentage points in the median, but by 19 to 28 in copper, TiN and AuAl₂, and in an earlier test by 38 in VN."}, "notes": ["The spectrum is that of independent particles, without local fields or spin–orbit coupling. The free electrons' damping isn't calculated, but taken as 0.1 eV. The transitions between bands are smeared by 0.1 eV, and their lifetimes, which would smooth peaks and dips, are left out.", "A reflectance is a flat surface's at normal incidence, and the colour is that of its mirror reflection in daylight. They and ε are means over polarisations. The film is free-standing and has that mean ε, and the sunlight is AM1.5G. The sphere is far smaller than the wavelength, and a value for a range is a mean over photon energy.", "r²SCAN misplaces the f levels of La, so the transitions from or to them are unreliable.", "The lowest plasmon is taken as the first energy at which ε₁ rises through zero with an ε₂ under 2, or under 5 if that zero is sharp. The strongest peak of energy loss can lie far higher. Over 8 eV ε₁ often grazes zero, so the plasmon can be many eV wide, and another zero could have counted. Its energy hasn't been tested against measurement."], "values": {"unscreened_plasma_energy_of_free_electrons_eV": 3.82, "polarisation_of_plasmon_and_onset": "none, as they are those of the mean ε", "lowest_plasmon_eV": 9.99, "interband_onset_eV": null, "reflectance_percent": {"450 nm": 53, "550 nm": 57, "633 nm": 54, "650 nm": 53}, "permittivity_at_633_nm": {"ε1": 27, "ε2": 24}, "interband_ε2": {"0.5 eV": 18, "0.75 eV": 9.1, "1 eV": 4.2, "1.25 eV": 3.2, "1.5 eV": 3.4, "2 eV": 26, "3 eV": 20, "5 eV": 12}, "colour_CIELAB": {"L*": 80, "a*": -3, "b*": 2, "C*": 4}, "sunlight_absorbed_by_an_opaque_piece_percent": 51, "daylight_through_a_10_nm_film_percent": 13, "width_of_hyperbolic_range_eV": 0.0, "absorption_of_a_small_sphere_in_water_um2_per_um3": {"400 to 700 nm": 8.5, "700 to 1350 nm": 3.4}, "mean_interband_ε2_from_800_to_2500_nm": 7.0}, "structure": {"cell": {"a": 4.126, "c": 12.395}, "sites": [["La", "2g", 0, 0, 0.3297], ["Hf", "1a", 0, 0, 0], ["Pd", "1c", 0.5, 0.5, 0], ["Pd", "2e", 0, 0.5, 0.5], ["Pd", "2h", 0.5, 0.5, 0.3256], ["Pd", "4i", 0, 0.5, 0.1513]], "relaxed_in": "r²SCAN", "starting_structure": "a calculated one from the Alexandria database"}, "ground_state": {"method": "r²SCAN", "program": "dft", "energy_above_hull_meV_per_atom": 6, "magnetic_order": "none"}, "notes_on_the_results": {"notes": ["The mean ε₁ first rises through zero at 0.95 eV, but with an ε₂ of 6.4 that is too damped to count as a plasmon. The lowest zero that is sharp, or has little loss, is the plasmon at 9.99 eV.", "Up to 8 eV, the mean ε₂ of the transitions between bands has a local peak of 32 at 2.3 eV. It is already over 1 at 0.3 eV, the lowest energy that is looked at, so no onset is given. A clear window, in which it stays under 1 just above the plasmon, is looked for only where the plasmon lies under 5 eV.", "Between 0.5 and 5 eV, a small sphere of it in water absorbs with its most prominent peak at 0.93 eV, where its cross-section for each volume is 13 μm² per μm³ and ε is −3.2 + 6.2i for the polarisation that absorbs most. By 5 eV that cross-section has risen further, to 45. The sphere's plasmon needs ε₁ near −3.5 and a small ε₂.", "From 3.02 eV to 3.54 eV, ε₁ is negative for one polarisation and positive for another, and that is the widest of several such stretches. But to count as hyperbolic it has to be larger in size than ε₂ in both, and no such range is 0.05 eV wide. Within that stretch it comes nearest at 3.16 eV, where ε is −1.9 + 19i across c and 4.3 + 17i along c."]}, "run_times": {"this_property": ["r²SCAN single point with independent-particle optics (12 atoms, 288 k-points, 243 bands, k·p interpolation between the k-points): 4.1 min on 4 vCPUs (AMD EPYC)."]}}